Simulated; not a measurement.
{"material": "P6₃/mmc La(0001) on R3m NiS(11-20)", "family": "joints between two conductors", "design": {"substrate": "NiS", "film": "La", "fit": 1}, "method": "One abrupt interface between two stoichiometric slabs in vacuum, at 0 K, with the film strained to the substrate. Each crystal was relaxed beforehand in r²SCAN+rVV10 in VASP. The learned potential PET-MAD ranked its faces and endings, and with D3 chose the arrangement, and but for a ferromagnet set the film's thinning and inner displacements and each slab's far face, which DFT holds as they are. r²SCAN+rVV10 in our DFT code (PAW, 480 eV, dipole correction) relaxed up to 6 Å on each side of the interface, and the same atoms of each slab alone, for up to three pairs of endings. The values are those of the pair with the highest work of separation less what its two cuts cost in the potential.", "check_against_measurements": {"summary": "The works were compared with published values for 30 pairs. The 6 pairs of solid elements, whose values rest on estimated surface energies, were 0.27 J/m² off (root mean square), but the 24 of a metal on a carbide, nitride or boride, mostly measured as liquid drops and then raised by 28% (the median by which the solid metals' calculated surface energies exceed their liquids' measured surface tensions), were 1.3 J/m² too high on average, and their differences hardly beat predicting none (1.15 against 1.26 J/m²). The work functions of 41 faces, nearly all of elements, were 0.31 eV off, and 0.11 eV too low on average. Works between other compounds, and the distance, are unchecked. About a fifth of the library was added after this comparison: most of its magnets, ordered alloys and semimetals, every crystal of over 24 atoms, and those with Pr, Nd or a noble gas.", "properties": {"work of separation": {"bar": "missed, with an error in a change of 1.18 J/m², against a bar of 0.45 and 1.44 for predicting no change", "least_change_taken_as_resolved": "1.45 J/m²"}, "contact potential": {"bar": "missed, with an error in a change of 0.41 eV, against a bar of 0.30 and 0.82 for predicting no change", "least_change_taken_as_resolved": "0.45 eV"}}}, "warnings": ["Nothing tests whether the two crystals would react, or whether this interface could be grown. Other faces, endings or oxygen contents can give very different values."], "caution": "Some of these results are doubtful; see the notes after them.", "substrate": {"formula": "NiS", "space_group": "R3m", "lattice_lengths_A": [9.471, 9.471, 3.118], "face": "(11-20)", "cells_in_the_ending": 1, "outer_planes_before_relaxing": "NiS, Ni at 1.2 Å, S at 1.6 Å", "bare_work_function_eV": 5.34}, "film": {"formula": "La", "space_group": "P6_3/mmc", "lattice_lengths_A": [3.75, 3.75, 11.956], "face": "(0001)", "cells_in_the_ending": 1, "outer_planes_before_relaxing": "La, La at 3.0 Å", "bare_work_function_eV": 3.36}, "fit": "11 cells of La(0001) on 8 of NiS(11-20), with [14-50] along [1-108], in 136.4 Å² and 188 atoms; the film is strained by +1.9% and −0.1% in the plane and −0.9% along its normal", "values": {"work_of_separation_J_per_m2": 3.75, "shortest_distance_across_A": 2.61, "contact_potential_eV": -1.98}, "standard_errors": {}, "definitions": {"work_of_separation_J_per_m2": "The energy to part the interface into two relaxed slabs, with the film still strained.", "shortest_distance_across_A": "The shortest distance between an atom of the substrate and one of the film.", "contact_potential_eV": "The film's work function less the substrate's, on the bare faces that join."}, "search": ["the learned potential PET-MAD, with D3's dispersion, relaxed 48 placings of 3 pairs of endings, and has a work of separation of 3.07 J/m² for this one", "NiS ends, before relaxing and in one cell of its face, in NiS, Ni at 1.2 Å, S at 1.6 Å", "La ends, before relaxing and in one cell of its face, in La, La at 3.0 Å"], "other_endings": [], "bonding": "shortest distance across 2.61 Å (La–Ni, the film's atom first); contacts within 1.17 times their covalent radii and 0.7 Å of both atoms' shortest: La–Ni 18.3 per nm² at 2.61–3.39 Å, La–S 31.5 per nm² at 2.71–3.42 Å", "structure": {"cell_A": [[-8.314, -5.468, 0.0], [8.314, -10.937, 0.0], [0.0, 0.0, 38.4]], "symbols": "Ni S S Ni Ni S Ni S S Ni Ni S Ni S S Ni Ni S Ni S S Ni Ni S Ni S S Ni Ni S Ni S S Ni Ni S Ni S S Ni Ni S Ni S S Ni Ni S Ni S S Ni Ni S Ni S S Ni Ni S Ni S S Ni Ni S Ni S S Ni Ni S Ni S S Ni Ni S Ni S S Ni Ni S Ni S S Ni Ni S Ni S S Ni Ni S Ni S S Ni Ni S Ni S S Ni Ni S Ni S S Ni Ni S Ni S S Ni Ni S Ni S S Ni Ni S Ni S S Ni Ni S Ni S S Ni Ni S Ni S S Ni Ni S La La La La La La La La La La La La La La La La La La La La La La La La La La La La La La La La La La La La La La La La La La La La", "substrate_atoms": 144, "positions_from_the_learned_potential_A": [[3.3, -14.1, 8.14], [1.77, -12.78, 7.48], [-3.5, -4.51, 9.04], [5.06, -11.76, 9.45], [-5.14, -4.04, 10.7], [3.48, -12.78, 10.74], [5.16, -11.64, 11.95], [-3.71, -4.55, 12.3], [2.52, -12.75, 13.85], [-4.16, -3.45, 14.19], [4.18, -12.2, 15.44], [-2.72, -4.58, 15.45], [-4.16, -3.39, 16.7], [2.54, -12.62, 17.12], [-4.03, -3.77, 18.96], [4.74, -11.15, 19.67], [2.2, -13.93, 18.92], [3.12, -12.25, 20.81], [-0.86, -8.63, 8.14], [-2.39, -7.31, 7.48], [0.65, -9.98, 9.04], [0.9, -6.29, 9.45], [-0.98, -9.51, 10.7], [-0.67, -7.31, 10.74], [1.0, -6.18, 11.95], [0.45, -10.02, 12.3], [-1.63, -7.28, 13.85], [-0.0, -8.92, 14.19], [0.06, -6.77, 15.46], [1.5, -10.05, 15.42], [0.09, -9.01, 16.69], [-1.57, -7.2, 16.93], [0.23, -10.17, 18.73], [0.76, -5.95, 18.87], [-1.41, -8.6, 18.56], [-0.29, -7.38, 20.14], [-1.9, -3.16, 8.14], [4.88, -12.78, 7.48], [-0.39, -4.51, 9.04], [-0.14, -0.83, 9.45], [-2.02, -4.04, 10.7], [-1.71, -1.84, 10.74], [-0.04, -0.71, 11.95], [-0.59, -4.55, 12.3], [-2.67, -1.81, 13.85], [-1.04, -3.45, 14.19], [-1.04, -1.28, 15.42], [0.42, -4.56, 15.42], [-1.15, -3.42, 16.61], [-2.62, -1.74, 16.95], [-0.92, -4.46, 18.49], [0.22, -1.06, 19.11], [-2.21, -3.77, 20.07], [-1.85, -1.61, 20.09], [2.26, -8.63, 8.14], [0.73, -7.31, 7.48], [3.77, -9.98, 9.04], [4.02, -6.29, 9.45], [2.14, -9.51, 10.7], [2.44, -7.31, 10.74], [4.12, -6.18, 11.95], [3.56, -10.02, 12.3], [1.49, -7.28, 13.85], [3.11, -8.92, 14.19], [3.19, -6.74, 15.52], [4.57, -10.01, 15.48], [3.11, -8.85, 16.72], [1.53, -7.23, 17.11], [3.25, -9.6, 18.79], [-3.38, -11.82, 19.21], [1.53, -8.61, 19.75], [3.2, -7.14, 20.7], [1.22, -3.16, 8.14], [-0.31, -1.84, 7.48], [2.73, -4.51, 9.04], [-5.33, -6.29, 9.45], [1.1, -4.04, 10.7], [-6.91, -7.31, 10.74], [-5.24, -6.18, 11.95], [2.52, -4.55, 12.3], [0.45, -1.81, 13.85], [2.08, -3.45, 14.19], [-6.21, -6.76, 15.4], [-4.76, -10.04, 15.47], [1.99, -3.41, 16.63], [0.42, -1.86, 17.04], [2.0, -4.27, 18.6], [-4.43, -5.7, 18.22], [0.37, -3.66, 19.96], [1.17, -1.93, 21.02], [0.18, -14.1, 8.14], [-1.35, -12.78, 7.48], [-6.62, -4.51, 9.04], [1.94, -11.76, 9.45], [0.06, -14.98, 10.7], [0.36, -12.78, 10.74], [2.04, -11.64, 11.95], [-6.83, -4.55, 12.3], [-0.59, -12.75, 13.85], [1.04, -14.39, 14.19], [1.03, -12.26, 15.49], [-5.76, -4.58, 15.37], [1.06, -14.5, 16.64], [-0.47, -12.98, 17.21], [-6.67, -5.11, 18.28], [2.16, -11.43, 18.99], [-0.09, -14.82, 18.81], [0.96, -14.41, 20.75], [5.37, -8.63, 8.14], [3.84, -7.31, 7.48], [6.89, -9.98, 9.04], [-1.17, -11.76, 9.45], [5.26, -9.51, 10.7], [-2.75, -12.78, 10.74], [-1.08, -11.64, 11.95], [6.68, -10.02, 12.3], [4.6, -7.28, 13.85], [6.23, -8.92, 14.19], [-1.99, -12.23, 15.52], [-0.63, -15.51, 15.44], [6.14, -8.92, 16.69], [4.76, -7.17, 17.14], [6.14, -9.76, 18.76], [-0.25, -12.22, 19.23], [4.85, -8.58, 20.07], [-1.78, -12.6, 20.78], [-3.98, -8.63, 8.14], [-5.51, -7.31, 7.48], [-2.46, -9.98, 9.04], [-2.21, -6.29, 9.45], [-4.1, -9.51, 10.7], [-3.79, -7.31, 10.74], [-2.12, -6.18, 11.95], [-2.67, -10.02, 12.3], [-4.75, -7.28, 13.85], [-3.12, -8.92, 14.19], [-3.17, -6.79, 15.43], [-1.61, -10.07, 15.5], [-3.11, -8.98, 16.67], [-4.64, -7.45, 17.11], [-3.21, -9.75, 18.86], [-2.02, -6.18, 18.83], [-3.74, -7.73, 19.47], [-3.52, -7.6, 21.82], [1.95, -8.32, 30.92], [3.7, -9.64, 28.17], [0.9, -10.43, 25.04], [2.94, -9.78, 21.97], [0.44, -4.84, 30.92], [2.19, -6.16, 28.17], [-0.72, -7.31, 25.26], [1.16, -7.02, 22.73], [-1.08, -1.36, 30.92], [0.68, -2.68, 28.17], [-1.92, -3.84, 25.41], [0.17, -2.92, 23.36], [-0.32, -11.3, 30.92], [1.43, -12.63, 28.17], [-1.2, -13.7, 25.48], [0.72, -12.52, 22.61], [-1.83, -7.82, 30.92], [-0.08, -9.15, 28.17], [-2.55, -10.2, 25.08], [-1.43, -9.73, 21.18], [-3.34, -4.34, 30.92], [-1.59, -5.67, 28.17], [-4.41, -6.87, 24.57], [-1.6, -5.56, 21.86], [3.46, -11.8, 30.92], [-3.1, -2.19, 28.17], [2.71, -14.3, 25.23], [-3.33, -2.34, 22.52], [5.73, -8.81, 30.92], [7.48, -10.14, 28.17], [4.85, -11.14, 24.99], [7.04, -10.24, 21.51], [-4.1, -10.8, 30.92], [-2.35, -12.13, 28.17], [3.15, -7.83, 25.55], [5.0, -7.21, 23.1], [-5.61, -7.32, 30.92], [-3.86, -8.65, 28.17], [2.06, -4.5, 25.21], [3.06, -4.22, 21.08], [1.19, -14.78, 30.92], [-5.37, -5.17, 28.17], [0.31, -0.45, 25.19], [-5.31, -5.36, 20.93]], "relaxed_positions_A": [[3.3, -14.1, 8.14], [1.77, -12.78, 7.48], [-3.5, -4.51, 9.04], [5.06, -11.76, 9.45], [-5.14, -4.04, 10.7], [3.48, -12.78, 10.74], [5.16, -11.64, 11.95], [-3.71, -4.55, 12.3], [2.52, -12.75, 13.85], [-4.16, -3.45, 14.19], [4.2, -12.23, 15.45], [-2.7, -4.56, 15.48], [-4.16, -3.43, 16.75], [2.57, -12.68, 17.04], [-3.84, -4.37, 18.84], [5.18, -11.43, 19.2], [2.56, -14.06, 18.86], [3.57, -12.59, 20.22], [-0.86, -8.63, 8.14], [-2.39, -7.31, 7.48], [0.65, -9.98, 9.04], [0.9, -6.29, 9.45], [-0.98, -9.51, 10.7], [-0.67, -7.31, 10.74], [1.0, -6.18, 11.95], [0.45, -10.02, 12.3], [-1.63, -7.28, 13.85], [-0.0, -8.92, 14.19], [0.02, -6.78, 15.44], [1.49, -10.04, 15.42], [0.02, -8.97, 16.7], [-1.63, -7.24, 17.0], [0.24, -10.17, 18.56], [0.9, -6.18, 18.83], [-1.02, -8.05, 18.95], [0.64, -7.69, 20.4], [-1.9, -3.16, 8.14], [4.88, -12.78, 7.48], [-0.39, -4.51, 9.04], [-0.14, -0.83, 9.45], [-2.02, -4.04, 10.7], [-1.71, -1.84, 10.74], [-0.04, -0.71, 11.95], [-0.59, -4.55, 12.3], [-2.67, -1.81, 13.85], [-1.04, -3.45, 14.19], [-1.01, -1.28, 15.47], [0.44, -4.58, 15.41], [-1.04, -3.42, 16.65], [-2.61, -1.76, 17.05], [-0.67, -4.71, 18.45], [0.69, -1.46, 19.24], [-2.02, -3.81, 19.89], [-1.45, -1.75, 19.94], [2.26, -8.63, 8.14], [0.73, -7.31, 7.48], [3.77, -9.98, 9.04], [4.02, -6.29, 9.45], [2.14, -9.51, 10.7], [2.44, -7.31, 10.74], [4.12, -6.18, 11.95], [3.56, -10.02, 12.3], [1.49, -7.28, 13.85], [3.11, -8.92, 14.19], [3.12, -6.75, 15.45], [4.57, -10.02, 15.47], [3.14, -8.85, 16.73], [1.52, -7.31, 17.03], [3.46, -9.64, 18.82], [-4.09, -11.36, 18.88], [1.6, -9.58, 20.21], [3.89, -6.92, 20.95], [1.22, -3.16, 8.14], [-0.31, -1.84, 7.48], [2.73, -4.51, 9.04], [-5.33, -6.29, 9.45], [1.1, -4.04, 10.7], [-6.91, -7.31, 10.74], [-5.24, -6.18, 11.95], [2.52, -4.55, 12.3], [0.45, -1.81, 13.85], [2.08, -3.45, 14.19], [-6.23, -6.78, 15.45], [-4.75, -10.05, 15.42], [2.08, -3.5, 16.67], [0.57, -1.89, 17.1], [2.37, -4.63, 18.62], [-4.93, -6.21, 18.87], [0.64, -3.86, 19.95], [1.36, -2.17, 21.27], [0.18, -14.1, 8.14], [-1.35, -12.78, 7.48], [-6.62, -4.51, 9.04], [1.94, -11.76, 9.45], [0.06, -14.98, 10.7], [0.36, -12.78, 10.74], [2.04, -11.64, 11.95], [-6.83, -4.55, 12.3], [-0.59, -12.75, 13.85], [1.04, -14.39, 14.19], [1.04, -12.19, 15.4], [-5.78, -4.58, 15.48], [1.08, -14.34, 16.58], [-0.49, -12.89, 17.06], [-6.82, -4.91, 19.49], [2.11, -11.48, 18.87], [0.1, -14.42, 18.8], [1.17, -15.17, 23.31], [5.37, -8.63, 8.14], [3.84, -7.31, 7.48], [6.89, -9.98, 9.04], [-1.17, -11.76, 9.45], [5.26, -9.51, 10.7], [-2.75, -12.78, 10.74], [-1.08, -11.64, 11.95], [6.68, -10.02, 12.3], [4.6, -7.28, 13.85], [6.23, -8.92, 14.19], [-2.04, -12.21, 15.45], [-0.6, -15.51, 15.48], [6.15, -8.89, 16.65], [4.68, -7.08, 17.08], [6.39, -9.71, 18.69], [-0.41, -12.1, 19.03], [5.22, -8.25, 19.77], [-1.27, -12.88, 20.8], [-3.98, -8.63, 8.14], [-5.51, -7.31, 7.48], [-2.46, -9.98, 9.04], [-2.21, -6.29, 9.45], [-4.1, -9.51, 10.7], [-3.79, -7.31, 10.74], [-2.12, -6.18, 11.95], [-2.67, -10.02, 12.3], [-4.75, -7.28, 13.85], [-3.12, -8.92, 14.19], [-3.16, -6.75, 15.4], [-1.65, -10.04, 15.53], [-3.17, -8.89, 16.67], [-4.73, -7.31, 17.02], [-2.98, -9.37, 18.98], [-2.39, -5.98, 18.69], [-3.19, -7.62, 20.35], [-2.99, -7.87, 22.63], [1.62, -8.68, 31.04], [3.37, -10.01, 28.29], [1.25, -10.71, 25.16], [3.75, -9.97, 21.64], [0.11, -5.2, 31.04], [1.86, -6.53, 28.29], [-0.6, -7.32, 25.01], [1.8, -7.35, 22.83], [-1.41, -1.72, 31.04], [0.34, -3.05, 28.29], [-1.91, -4.0, 25.47], [0.28, -3.39, 23.46], [-0.65, -11.66, 31.04], [1.1, -12.99, 28.29], [-0.81, -13.85, 25.27], [1.32, -12.74, 21.72], [-2.16, -8.18, 31.04], [-0.41, -9.51, 28.29], [-2.62, -10.09, 25.03], [-1.15, -9.93, 21.13], [-3.67, -4.7, 31.04], [-1.92, -6.03, 28.29], [-4.14, -6.93, 25.15], [-1.21, -5.9, 21.42], [3.13, -12.16, 31.04], [-3.43, -2.55, 28.29], [2.92, -14.15, 25.33], [-2.99, -2.34, 22.26], [5.4, -9.18, 31.04], [7.15, -10.5, 28.29], [5.16, -11.13, 25.1], [7.58, -10.41, 21.3], [-4.43, -11.16, 31.04], [-2.68, -12.49, 28.29], [3.36, -8.0, 25.55], [5.58, -7.24, 23.16], [-5.94, -7.68, 31.04], [-4.19, -9.01, 28.29], [2.11, -4.61, 25.48], [3.38, -4.16, 21.25], [0.86, -15.14, 31.04], [-5.7, -5.53, 28.29], [0.53, -0.8, 25.31], [-4.98, -5.54, 21.53]], "largest_force_eV_per_A": 0.074}, "notes_on_the_results": {"known_limit": "The crystals have begun to react or mix, which the values include, where atoms have lost at least half of their shortest bonds to their own crystal and are bonded to the other: 2 S of NiS (from Ni to La).", "warnings": ["The interface has rearranged, moving an atom of S in NiS by 4.0 Å and an atom of La in La by 1.4 Å. The work includes that, and another search could end elsewhere."]}, "run_times": ["structure search with the learned potential PET-MAD and D3 (188 atoms): 823 s on 16 vCPUs (AMD EPYC).", "r²SCAN+rVV10 relaxation of a slab in our DFT code, 3 runs (144 to 188 atoms): 195 to 2,952 s each on 16 vCPUs (AMD EPYC, Intel Xeon).", "r²SCAN+rVV10 single point of a slab in our DFT code, 2 runs (144 to 188 atoms): 241 to 419 s each on 16 vCPUs (AMD EPYC).", "r²SCAN+rVV10 relaxation of a slab in our DFT code (44 atoms): 230 s on 16 vCPUs (Intel Xeon).", "r²SCAN+rVV10 single point of a slab in our DFT code (44 atoms): 108 s on 16 vCPUs (AMD EPYC)."]}